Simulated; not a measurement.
{"formula": "Ti2MoAu2", "space_group": "Cmmm", "property": "orbital make-up of the electronic states", "method": {"name": "r²SCAN, with Löwdin's projections of the states", "program": "our DFT code", "known_error": "In our tests on 61 crystals, our DFT code and VASP agreed within 0.05 eV on a centre and 1 point on a share nine times in ten, but another choice of orbitals often changes a share by 10 to 60% of itself, and typically moves a centre by 0.1 eV, or by 0.3 for an early metal's d and 0.7 for a metal's p."}, "notes": ["Our DFT code projects the states on free atoms' orbitals, made orthogonal by Löwdin's method, and our own script averages over energy, so counts and shares are approximate.", "A shell's centre is the mean energy of the middle 80% of its filled states, over all its element's atoms, and its marks are the means around their 10% and 90% points. Its count includes its share of the bonds, so a formally empty shell has one too.", "Energies are from the Fermi level, and states are counted down to −12 eV, or −17 for Ti 3d and Mo 4d. A shell may have gaps between its marks, so its centre is a mean and needn't be a level. Weight in a distant band can pull a mark far out, and the centre too.", "Densities of states are of both spins, and are converged to about 5%, except beside narrow peaks and in dips. Those at the Fermi level are averaged over about 0.1 eV, so beside a steep edge they take in its tail.", "The rest of the states lies in shells that aren't named, such as most elements' outer s, or in no orbital, as between the atoms. Most metals' empty p shells aren't projected on, so their neighbours' counts and shares take in part of that weight.", "These states are calculated without spin–orbit coupling, which would split Au 5d."], "values": {"filled_shells": {"Ti 3d": {"electrons_per_atom": 2.8, "centre_eV": -1.88, "lower_mark_eV": -4.9, "upper_mark_eV": -0.4}, "Mo 4d": {"electrons_per_atom": 5.5, "centre_eV": -1.8, "lower_mark_eV": -3.7, "upper_mark_eV": -0.5}, "Au 5d": {"electrons_per_atom": 9.6, "centre_eV": -4.96, "lower_mark_eV": -6.2, "upper_mark_eV": -3.3}}, "states_at_the_fermi_level_per_eV_per_atom": 0.59, "mean_states_per_eV_per_atom_in_ranges_from_the_fermi_level": {"−1.5 to 0 eV": 0.84, "−0.3 to 0 eV": 0.66, "0 to 0.3 eV": 0.48, "0 to 1.5 eV": 0.8}, "shares_at_the_fermi_level_percent": {"Ti 3d": 49, "Mo 4d": 24, "Au 5d": 4, "the rest": 24}, "states_at_the_fermi_level_per_eV_per_atom_of_its_element": {"Ti 3d": 0.72, "Mo 4d": 0.69, "Au 5d": 0.056}}, "structure": {"cell": {"a": 3.241, "b": 16.728, "c": 3.177}, "sites": [["Ti", "4i", 0, 0.0886, 0], ["Mo", "2c", 0.5, 0, 0.5], ["Au", "4j", 0, 0.318, 0.5]], "relaxed_in": "r²SCAN", "starting_structure": "a calculated one from the Alexandria database"}, "ground_state": {"method": "r²SCAN", "program": "our DFT code", "energy_above_hull_meV_per_atom": 71, "magnetic_order": "none"}, "notes_on_the_results": {"notes": ["Within 1.5 eV of the Fermi level the density of states, per eV and atom and averaged over about 0.1 eV, is highest (1.45) at +1.30 eV. Within 1.5 eV of the Fermi level it is lowest (0.40) at +0.30 eV."]}, "run_times": {"this_property": ["Our DFT code, r²SCAN single point with density of states (5 atoms, 11×11×11 k-mesh, 21×21×21 k-mesh for the density of states): 29 s on 16 vCPUs (AMD EPYC)."]}}